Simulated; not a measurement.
{"formula": "Ca2LuSbO6", "space_group": "R-3", "property": "refractive index and optical absorption", "method": {"name": "r²SCAN by independent particles, moved to HSE06's gap, without excitons, local fields, phonons or spin–orbit coupling", "program": "dft", "known_error": "In our tests on 54 crystals with direct gaps over 1.2 eV, it missed the refractive index measured below the gap by 3% on average, while Abbe numbers were about a quarter too high, and absorption near the edge was often only half the measured."}, "notes": ["If p, d or f levels of Sb form a band edge, spin–orbit coupling mixes them, which can shrink the spread between polarisations.", "r²SCAN puts lutetium's filled 4f level too high, so it may form the valence top here or mix into it, where a real crystal's doesn't.", "The remaining notes are on the crystal's structure and ground state.", "The gap in r²SCAN is typically 20 to 30% too narrow, by our tests.", "With spin–orbit coupling a gap in r²SCAN is usually too narrow, so it needn't be nearer the real one than the gap without."], "values": {"refractive_index_at_long_wavelengths": 1.87, "electronic_permittivity": 3.49, "refractive_index_at_589_nm": 1.9, "refractive_index_at_589_nm_by_polarisation": {"across c": 1.91, "along c": 1.88}, "birefringence_at_long_wavelengths": 0.029, "birefringence_at_589_nm": 0.03, "abbe_number": 49, "onset_of_direct_absorption_at_1_per_μm_eV": 5.9, "onset_above_band_gap_eV": 0.31, "onset_of_direct_absorption_at_10_per_μm_eV": 6.49, "direct_absorption_at_589_nm_per_μm": 0, "efficiency_of_an_ideal_solar_cell_0.5_μm_thick_by_direct_absorption_percent": 0.0}, "structure": {"cell": {"a": 5.711, "c": 13.85}, "sites": [["Ca", "6c", 0, 0, 0.2668], ["Lu", "3a", 0, 0, 0], ["Sb", "3b", 0, 0, 0.5], ["O", "18f", 0.0273, 0.4177, 0.2506]], "relaxed_in": "r²SCAN", "starting_structure": "a calculated one, made by putting other elements into a structure from the Materials Project or the Crystallography Open Database and relaxing it with the learned potential PET-OMat"}, "ground_state": {"method": "r²SCAN", "program": "dft", "energy_above_hull_meV_per_atom": 27, "magnetic_order": "none"}, "notes_on_the_results": {"notes": ["Every transition is moved up by 1.20 eV, which makes the least direct gap 5.85 eV, as in HSE06. The band gap in HSE06 is 5.59 eV, and without phonons nothing is absorbed between the two.", "The transition across r²SCAN's least direct gap, at Γ, is allowed: its Kane energy 2|p|²/m is 2.47 eV, as a mean over polarisations (0.00 across c and 7.4 along c). Another strong transition lies only 0.14 eV higher, and isn't counted.", "Some polarisation reaches 1 per μm at 5.85 eV, and at 6.00 eV all of them do, a spread of 0.14 eV. By axis, it is first reached at 6.00 eV across c and 5.85 eV along c.", "Up to 13 eV, the mean ε₂, smoothed by 0.1 eV, has peaks of 2.0 at 7.0 eV, 5.2 at 8.9 eV and 5.2 at 10.7 eV.", "The onsets share the error of HSE06's gap. In our tests on crystals other than halides to which it gave 4 to 6 eV, HSE06 missed 14 measured band gaps by 0.4 eV on average, nearly always too narrow, and 28 edges of absorption by as much, either way.", "The remaining notes are on the crystal's structure and ground state.", "The crystal lies 27 meV per atom above another structure of this formula, one from our own calculations in space group P2_1/c."]}, "run_times": {"this_property": ["HSE06 single point with band energies (10 atoms, 50 k-points, bands at 2 k-points): 13 s on 16 vCPUs (Intel Xeon).", "r²SCAN single point with independent-particle optics (10 atoms, 5×5×5 k-mesh, 93 bands, k·p interpolation between the k-points): 32 s on 4 vCPUs (Intel Xeon).", "r²SCAN single point with independent-particle optics (10 atoms, 5×5×5 k-mesh, 1 k-point for the optics, 34 empty bands): 13 s on 4 vCPUs (Intel Xeon).", "Together these used 6.5 vCPU-minutes."]}}